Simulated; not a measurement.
{"formula": "MoBe12", "space_group": "I4/mmm", "property": "plasma frequency and Fermi velocity", "method": {"name": "r²SCAN", "program": "The DFT code and BoltzTraP2 26.3.1", "known_error": "In our tests on 28 metals, its plasma frequencies missed the measured ones by 13% in the median and were mostly too high, most of all in the magnets Fe and FeSn, at 1.7 and 2.6 times the measured."}, "notes": ["BoltzTraP2 interpolated the bands from 195 irreducible k-points. The sums over the Fermi surface are at 300 K, without spin–orbit coupling. The plasma frequency is Drude's, unscreened. All electrons are taken to have one mean free path λ, which isn't calculated. Correlations that make electrons heavier are left out."], "values": {"plasma_frequency_eV": 4.03, "rms_fermi_velocity_1e5_m_per_s": 6.63, "resistivity_times_mean_free_path_1e-16_ohm_m2": 23.0, "lowest_plasma_frequency_eV": 3.5, "highest_plasma_frequency_eV": 4.93, "resistivity_times_mean_free_path_along_best_axis_1e-16_ohm_m2": 16.3, "resistivity_times_mean_free_path_along_worst_axis_1e-16_ohm_m2": 28.8}, "structure": {"cell": {"a": 7.21, "c": 4.195}, "sites": [["Mo", "2a", 0, 0, 0], ["Be", "8f", 0.25, 0.25, 0.25], ["Be", "8i", 0.3505, 0, 0], ["Be", "8j", 0.2893, 0.5, 0]], "relaxed_in": "r²SCAN", "starting_structure": "a calculated one from the Materials Project"}, "ground_state": {"method": "r²SCAN", "program": "dft", "energy_above_hull_meV_per_atom": 0, "magnetic_order": "none"}, "notes_on_the_results": {"notes": ["The plasma frequency is 3.50 eV in the ab plane and 4.93 along c, with a root mean square of 4.03.", "The resistivity times λ is 28.8 × 10⁻¹⁶ Ω m² in the ab plane and 16.3 along c, with a harmonic mean of 23.0."]}, "run_times": {"this_property": ["r²SCAN single point with band energies (13 atoms, 384 k-points, bands at 84 k-points): 9 s on 4 vCPUs (AMD EPYC).", "r²SCAN single point with band energies, 2 runs (13 atoms, 384 k-points): 6 s (bands at 320 k-points) and 7 s (bands at 195 k-points) on 16 vCPUs (AMD EPYC).", "BoltzTraP2, band interpolation and Boltzmann transport, 2 runs (13 atoms, 5 bands): 8 s (84 irreducible k-points) and 9 s (195 irreducible k-points) on 4 vCPUs (AMD EPYC).", "Together these used 5.2 vCPU-minutes."]}}